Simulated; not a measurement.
{"formula": "Ca2AuAl", "space_group": "Amm2", "property": "Mössbauer parameters", "of": {"nucleus": "197Au"}, "method": {"name": "r²SCAN", "program": "dft", "known_error": "Those of linear gold(I) were 11 to 38% too small, and those of square-planar gold(III) up to 1.9 mm/s off, most of all where the measured one is near zero."}, "notes": ["Spin–orbit coupling is left out, which can move the gradients at and beside Au. In our tests it moved some heavy elements' by next to nothing, and Bi's in Bi₂Se₃ by over half.", "The line was fitted to shifts from −1.47 to +2.45 mm/s, so one outside that range may be further off."], "structure": {"cell": {"a": 4.437, "b": 4.381, "c": 11.039}, "sites": [["Ca", "2a", 0, 0, 0], ["Ca", "2b", 0.5, 0, 0.2933], ["Au", "2a", 0, 0, 0.7077], ["Al", "2b", 0.5, 0, 0.5891]], "relaxed_in": "r²SCAN", "starting_structure": "a calculated one from the Alexandria database"}, "values": {"sites": {"Au": {"isomer_shift_mm_per_s": null, "quadrupole_splitting_mm_per_s": -2.58, "Vzz_1e21_V_per_m2": -22.8, "asymmetry": 0.64, "Vzz_axis": "along a"}}}, "ground_state": {"method": "r²SCAN", "program": "dft", "energy_above_hull_meV_per_atom": 64, "magnetic_order": "none"}, "notes_on_the_results": {"notes": ["The parameters are for atoms at rest. Velocities are for the γ ray of 77.3 keV. The splitting has the sign of eQVzz, for the ground level's tabulated quadrupole moment Q of +547 mb (Stone, IAEA, INDC(NDS)-0833, 2021).", "At Au the isomer shift comes out as +6.02 mm/s.", "By Löwdin's projections in the DFT code, Au's d orbitals hold 9.65 electrons, and dxy + dx²−y² − (dxz + dyz)/2 − dz² is +0.05, with z along the axis of Vzz. These counts move charge from anions to cations, so they compare only between sites with like neighbours, and to about 0.03 electron. A positive imbalance makes Vzz more positive, but uneven p orbitals, which aren't counted, often outweigh it.", "The isomer shift is against a source in Pt, from the density at the nucleus by a straight line that is fitted to the measured shifts of 12 sites. It misses those by nearly a fifth of their range, so the shift isn't given as a value."]}, "run_times": {"this_property": ["r²SCAN single point with electric field gradients (4 atoms, 9,600 k-points): 4.5 min on 4 vCPUs (Intel Xeon).", "r²SCAN single point with electric field gradients on a coarser k-mesh as a check (4 atoms, 3,960 k-points): 3.1 min on 4 vCPUs (Intel Xeon).", "r²SCAN single point (4 atoms, 1,944 k-points): 47 s on 4 vCPUs (AMD EPYC).", "Together these used 34 vCPU-minutes."]}}